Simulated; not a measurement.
{"formula": "YbYV2O8", "space_group": "I-4m2", "property": "effective masses", "method": {"name": "r²SCAN without spin–orbit coupling or phonons, as the bare bands' conductivity masses, averaged over each edge's carriers at 300 K", "program": "The DFT code and BoltzTraP2 26.3.1"}, "notes": ["A carrier's mass is the harmonic mean over directions.", "The distance to the next band is the least at one k-point, among the states within 0.1 eV of the edge.", "The masses are averaged over magnetic domains.", "Spin–orbit coupling on its heavy atoms can change the masses markedly.", "The moments are held in their order, which a real crystal may have lost at 300 K. Another order, even of nearly the same energy, can halve or double a heavy mass.", "Values are capped at 50 mₑ. A heavier mass is only rough, and the interpolation's noise can make it far too light.", "The remaining notes are on the crystal's structure and ground state.", "r²SCAN binds trivalent Yb too weakly, by about 0.6 eV for each Yb atom beyond its usual error, and divalent YbCl₂ by 0.4, in our tests against measurement. It also puts Yb's filled 4f levels too high, which narrows the gap of a compound of divalent Yb or closes it.", "Beside the open 4f shell of trivalent Ce, Eu or Yb, the gap in r²SCAN usually opens at the 4f levels, and was 4 to 8 times too narrow in our tests on five oxides.", "With spin–orbit coupling a gap in r²SCAN is usually too narrow, so it needn't be nearer the real one than the gap without.", "r²SCAN can choose the wrong magnetic order, or give one to a crystal that really has none."], "caution": "Some of these results are doubtful; see the notes after them.", "values": {"electron_mass_mₑ": "over 50", "electron_masses_by_direction_mₑ": {"in the ab plane": "over 50", "along c": "over 50"}, "electron_density_of_states_mass_mₑ": 29, "effective_density_of_conduction_states_at_300_K_per_cm3": 3.9e+21, "distance_to_the_next_conduction_band_of_its_spin_eV": 2.25, "hole_mass_mₑ": 31, "hole_masses_by_direction_mₑ": {"in the ab plane": 45, "along c": 18}, "hole_density_of_states_mass_mₑ": 17, "effective_density_of_valence_states_at_300_K_per_cm3": 1.7e+21, "distance_to_the_next_valence_band_of_its_spin_eV": 0.0}, "structure": {"cell": {"a": 7.089, "c": 6.255}, "sites": [["Yb", "2a", 0, 0, 0], ["Y", "2c", 0, 0.5, 0.25], ["V", "2b", 0, 0, 0.5], ["V", "2d", 0, 0.5, 0.75], ["O", "8i", 0.184, 0, 0.6755], ["O", "8i", 0.314, 0, 0.0765]], "relaxed_in": "r²SCAN", "starting_structure": "a guess, made by putting other elements into another crystal's structure, and relaxing or resizing it with learned potentials"}, "ground_state": {"method": "r²SCAN", "program": "dft", "energy_above_hull_meV_per_atom": 1, "magnetic_order": "antiferromagnetic", "kind_of_order_is_decided_in_this_method": false}, "notes_on_the_results": {"notes": ["Electrons: 740 mₑ in the ab plane and 55 along c, with a harmonic mean of 140. Their density-of-states mass, with all bands and valleys, is 28.7 mₑ. At the edge's own wavevector, the next band of its spin lies 3.00 eV higher. Among the states within 0.1 eV of the edge, that vertical distance falls to about 2.25 eV.", "The gap of these bands, 1.00 eV, is well under HSE06's, 4.49, so their edges may be other states than the real ones, or have other shapes.", "The magnetic cell is twice as large as the crystal's primitive cell. That folds the bands, so the next band can be the same one, brought from another wavevector.", "The remaining notes are on the crystal's structure and ground state.", "The magnetic order is undecided, since the states that were compared may fill their orbitals differently."], "on_the_method": {"known_error": "We have no test on magnets or on bands as narrow as its electrons' and holes', whose masses depend strongly on the functional, and whose real carriers often hop as small polarons."}}, "run_times": {"this_property": ["r²SCAN single point with band energies, 5 runs (24 atoms, 120 k-points, spin-polarised): from 19 s (bands at 40 k-points) to 3.5 min (bands at 320 k-points) on 16 vCPUs, summing to 7.7 min.", "BoltzTraP2, band interpolation and Boltzmann transport (24 atoms, 20 bands, 103 irreducible k-points): 8 s on 4 vCPUs (Intel Xeon).", "Together these used 2.1 vCPU-hours."]}}